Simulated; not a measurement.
{"formula": "Ca2PtGa2", "space_group": "C2/m", "property": "electric field gradients and quadrupole couplings", "method": {"name": "r²SCAN", "program": "dft", "known_error": "These runs use's own PAW data, which differ from the ground state's."}, "notes": ["The gradients are for atoms at rest. Vzz is the tensor's principal value of largest size. A coupling is the size of eQVzz/h, for the isotope's tabulated quadrupole moment Q (Stone, IAEA, INDC(NDS)-0833, 2021). A site's number counts its element's sites in the structure's order.", "Spin–orbit coupling is left out, which can move the gradients at and beside Pt. In our tests it moved some heavy elements' by next to nothing, and Bi's in Bi₂Se₃ by over half.", "We haven't compared a gradient at Pt with measurement, so the known error doesn't cover it."], "caution": "Some of these results are doubtful; see the notes after them.", "structure": {"cell": {"a": 10.686, "b": 4.428, "c": 10.698, "beta": 116.6}, "sites": [["Ca", "4i", 0.0002, 0, 0.1682], ["Ca", "4i", 0.193, 0, 0.6146], ["Pt", "4i", 0.2822, 0, 0.1598], ["Ga", "4i", 0.3335, 0, 0.9417], ["Ga", "4i", 0.4906, 0, 0.6151]], "relaxed_in": "r²SCAN", "starting_structure": "a calculated one from the Alexandria database"}, "values": {"sites": {"Ca1": {"Vzz_1e21_V_per_m2": -1.83, "asymmetry": 0.6, "isotope": "43Ca", "quadrupole_coupling_size_MHz": 1.8, "highest_NQR_line_MHz": 0.371}, "Ca2": {"Vzz_1e21_V_per_m2": 0.76, "asymmetry": 0.28, "isotope": "43Ca", "quadrupole_coupling_size_MHz": 0.748, "highest_NQR_line_MHz": 0.159}, "Pt": {"Vzz_1e21_V_per_m2": 17.3, "asymmetry": 0.12, "Vzz_axis": "at 90° to its shortest bond (to Ga)"}, "Ga1": {"Vzz_1e21_V_per_m2": -7.36, "asymmetry": 0.28, "isotope": "69Ga", "quadrupole_coupling_size_MHz": 30.4, "highest_NQR_line_MHz": 15.4}, "Ga2": {"Vzz_1e21_V_per_m2": -3.81, "asymmetry": 0.54, "isotope": "69Ga", "quadrupole_coupling_size_MHz": 15.7, "highest_NQR_line_MHz": 8.24}}}, "ground_state": {"method": "r²SCAN", "program": "dft", "energy_above_hull_meV_per_atom": 39, "magnetic_order": "none"}, "notes_on_the_results": {"notes": ["By Löwdin's projections in the DFT code, Pt's d orbitals hold 9.05 electrons, and dxy + dx²−y² − (dxz + dyz)/2 − dz² is −0.05, with z along the axis of Vzz. These counts move charge from anions to cations, so they compare only between sites with like neighbours, and to about 0.03 electron. A positive imbalance makes Vzz more positive, but uneven p orbitals, which aren't counted, often outweigh it.", "The gradient at Pt is what is left of large parts that cancel.", "At Ca1, Ca2, Ga1 and Ga2, a coarser mesh of k-points may change the gradient by up to a quarter, or by 0.04 × 10²¹ V/m² where it is small."]}, "run_times": {"this_property": ["r²SCAN single point with electric field gradients (10 atoms, 1,920 k-points): 40 s on 16 vCPUs (Intel Xeon).", "r²SCAN single point with electric field gradients on a coarser k-mesh as a check (10 atoms, 960 k-points): 56 s on 4 vCPUs (Intel Xeon).", "r²SCAN single point (10 atoms, 450 k-points): 22 s on 16 vCPUs (AMD EPYC).", "Together these used 20 vCPU-minutes."]}}